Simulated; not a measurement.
{"conductor": "Al3Sc (L12)", "boundary": "Σ5 (210)[001] symmetric tilt boundary", "disorientation_deg": 36.9, "guest": "Co in place of Al", "series": ["The resistance that guests add to the Σ5 (210)[001] symmetric tilt boundary of Al3Sc (L12)", "The resistance that Co adds to conductors' grain boundaries"], "method": "Landauer transmission at zero bias between two semi-infinite perfect crystals, from plane-wave PAW DFT in our DFT code, in r²SCAN, PBEsol and LAK (the meta-GGA of Lebeda, Aschebrock and Kümmel), all on one structure. The junction's potential comes from a slab of 106 atoms, with about 15 Å or more of each crystal, k-points that span 38 Å or more, a Gaussian smearing of 0.1 eV and no search for lower electronic states. Each crystal's potential comes from a bulk run of its own. The plane waves fade out smoothly around 510 eV in r²SCAN, 390 eV in PBEsol and 570 eV in LAK. The conductance per area, G, is averaged over the electrons' energies at 300 K, with the atoms at rest, and is summed over 817 inequivalent k-points in r²SCAN, which the program refined. With G₁ and G₂ the perfect crystals' ballistic conductances, the specific resistance is 1/G − (1/G₁ + 1/G₂)/2, a formula that takes the arriving electrons' directions to be randomised. 1 fΩ m² is 10⁻¹⁵ Ω m². Those sizes and methods are of the cell with 2.68 guests per nm². The clean boundary has the same cutoffs, in its own repeat.", "structure_found_by": "The clean boundary is flat, ordered and at 0 K. 1,721 trials on interatomic potentials, ranked by the learned potential PET-MAD, proposed its forms, at the crystal's own composition. r²SCAN relaxed the best in a periodic bicrystal, whose boundaries are about 13 Å apart, and this is the lowest that ended soundly, or the simplest that ties with it. It was then set between two perfect crystals at r²SCAN's lattice, which were held at the offset of that bicrystal's grains, and r²SCAN relaxed the 20 Å between them again, in a slab with about 7 Å or more of each. At 0.89 guests per nm², a learned potential proposed the guest's sites, r²SCAN relaxed 6 of them, and the lowest sound one was taken. Each denser cell starts from that site in a smaller repeat, with no new search, so it needn't be the lowest form at its coverage, and whether it would form wasn't calculated. Every cell was relaxed as a bicrystal with guests at one of its two boundaries, whose grains could part and slide, and then between perfect crystals as the clean one was. The guests are an ordered array, and not a random one. The dilute guest had no moment over 0.1 μB, so no cell has spin.", "tests": "On 15 ordered grain boundaries in 11 conductors, 25 Å of each crystal in the slab changed the resistance by at most 0.5%. Relaxing a region about 10 Å thicker around each of those boundaries changed its resistance by at most 2%. As a second code, SIESTA with TBtrans repeated 200 of our smaller ordered boundaries in PBEsol, on the same structures and by the same formula. Of those, 95 had a guest, and 183 were drawn at random. It gave no result on 2 more. Our DFT code's whole resistance differed from SIESTA's by a median 1.3%, and by at most 20%. In seven null tests, in which the guest was the host's own atom in a shaken supercell, the resistance came within 1.5% of the clean boundary's, and our margin for a real change is twice that. Without the refined run, what the guests add in the main method moved by a median 0.2% of the clean boundary's resistance, and by at most 3%, in 51 cells of 19 cases. A null test at copper's coherent twin was then 3.6% off, so without that run the margin is 7% at a boundary that reflects under a tenth.", "lab_check": "We found no usable measurement of what a known amount of an impurity adds to a boundary's resistance. On elemental metals' clean boundaries this method missed its lab check, as in earlier studies, since real polycrystals resisted up to several times as much.", "the_dilute_site": {"about": "A negative energy favours the boundary over the guest's lowest such site in the bulk. In 20 tests, twice the area moved such an energy by about 0.04 eV on average (3 to 6% of the mean size), and by 0.2 eV at most. The lab check above isn't of these energies.", "sort": "in place of Al", "distance_from_the_boundary's_plane_A": 0.3, "segregation_energy_eV": {"r²SCAN": -0.93, "PBEsol": -1.07, "RPBE": -0.95}}, "by_coverage": [{"guests_per_nm2": 0.89, "guests'_spacing_along_their_rows_and_between_those_A": [9.1, 12.3], "doubts": ["Some of these results are doubtful; see the notes after them."], "results": {"r²SCAN": {"specific_resistance_fOhm_m2": 2.1, "conductance_per_fOhm_m2": 0.2605, "perfect_crystal's_ballistic_conductance_per_fOhm_m2": 0.576, "percent_of_channels_reflected": 54.8, "program's_estimate_of_the_k_sum's_error_in_the_conductance_percent": 1.0}, "PBEsol": {"specific_resistance_fOhm_m2": 2.02, "conductance_per_fOhm_m2": 0.2666, "perfect_crystal's_ballistic_conductance_per_fOhm_m2": 0.579, "percent_of_channels_reflected": 53.9, "program's_estimate_of_the_k_sum's_error_in_the_conductance_percent": 1.0}, "LAK": {"specific_resistance_fOhm_m2": 2.15, "conductance_per_fOhm_m2": 0.2568, "perfect_crystal's_ballistic_conductance_per_fOhm_m2": 0.575, "percent_of_channels_reflected": 55.3, "program's_estimate_of_the_k_sum's_error_in_the_conductance_percent": 0.9}}, "clean_boundary's_specific_resistance_fOhm_m2": {"r²SCAN": 1.54, "PBEsol": 1.48, "LAK": 1.56}, "added_resistance_fOhm_m2": {"r²SCAN": 0.57, "PBEsol": 0.54, "LAK": 0.59}, "added_as_percent_of_the_clean": {"r²SCAN": 37, "PBEsol": 37, "LAK": 38}, "agreement": "All 3 methods with a value have it raise the resistance, by 37% to 38%.", "in_r²SCAN": {"guest's_neighbours_within_1.25_times_its_shortest_bonds_A": {"Al": [2.37, 2.39, 2.44, 2.53, 2.55, 2.55]}, "widening_over_the_clean_boundary_A": -0.12, "grains'_slide_from_the_start_A": 0.02, "largest_change_in_a_distance_under_3.5_A_from_the_start_A": 0.05, "guest's_Bader_charge_e": "left out, as the program doubted its basins"}, "notes_on_the_results": {"doubts": ["In r²SCAN and PBEsol and LAK this cell or the clean one lacks the second, refined self-consistent run, so their difference is less sure."]}}, {"guests_per_nm2": 2.68, "guests'_spacing_along_their_rows_and_between_those_A": [4.1, 9.1], "doubts": ["Some of these results are doubtful; see the notes after them."], "results": {"r²SCAN": {"specific_resistance_fOhm_m2": 2.59, "conductance_per_fOhm_m2": 0.2314, "perfect_crystal's_ballistic_conductance_per_fOhm_m2": 0.576, "percent_of_channels_reflected": 59.8, "program's_estimate_of_the_k_sum's_error_in_the_conductance_percent": 0.7}, "PBEsol": {"specific_resistance_fOhm_m2": 2.48, "conductance_per_fOhm_m2": 0.2378, "perfect_crystal's_ballistic_conductance_per_fOhm_m2": 0.579, "percent_of_channels_reflected": 58.9, "program's_estimate_of_the_k_sum's_error_in_the_conductance_percent": 0.7}, "LAK": {"specific_resistance_fOhm_m2": 2.69, "conductance_per_fOhm_m2": 0.2258, "perfect_crystal's_ballistic_conductance_per_fOhm_m2": 0.574, "percent_of_channels_reflected": 60.7, "program's_estimate_of_the_k_sum's_error_in_the_conductance_percent": 0.7}}, "clean_boundary's_specific_resistance_fOhm_m2": {"r²SCAN": 1.54, "PBEsol": 1.48, "LAK": 1.56}, "added_resistance_fOhm_m2": {"r²SCAN": 1.05, "PBEsol": 1.0, "LAK": 1.13}, "added_as_percent_of_the_clean": {"r²SCAN": 68, "PBEsol": 67, "LAK": 72}, "agreement": "All 3 methods with a value have it raise the resistance, by 67% to 72%.", "in_r²SCAN": {"guest's_neighbours_within_1.25_times_its_shortest_bonds_A": {"Al": [2.34, 2.35, 2.42, 2.49, 2.5, 2.5]}, "widening_over_the_clean_boundary_A": -0.31, "grains'_slide_from_the_start_A": 0.1, "largest_change_in_a_distance_under_3.5_A_from_the_start_A": 0.22, "guest's_Bader_charge_e": "left out, as the program doubted its basins"}, "notes_on_the_results": {"doubts": ["In r²SCAN and PBEsol and LAK this cell or the clean one lacks the second, refined self-consistent run, so their difference is less sure."]}}], "the_boundary": {"about": "In r²SCAN, for the clean boundary in the periodic bicrystal. A bond joins unlike atoms within 3.61 Å. An atom is disturbed if its neighbours lie, as a root mean square, over a tenth of the shortest bond from their places in either grain.", "lattice_constants_A": [4.087, 4.087, 4.087], "energy_J_m2": 0.9, "excess_volume_A3_per_A2": 0.41, "repeat's_area_A2": 37.3, "the_boundary's_plane_is": "a glide plane", "disturbed_atoms_per_nm2": 26.8, "net_bonds_missing_per_nm2": 0.0, "shortest_distances_A": {"bicrystal": {"Al–Al": 2.56, "Al–Sc": 2.85, "Sc–Sc": 4.0}, "bulk": {"Al–Al": 2.89, "Al–Sc": 2.89, "Sc–Sc": 4.09}}}, "structure_at_2.68_guests_per_nm2": {"guest's_place_among_the_atoms_between_counted_from_0": 20, "repeat_in_the_plane_A": [[4.0866, 0.0, 0.0], [0.0, 9.1379, 0.0]], "lower_crystal": {"fills_the_heights_below_A": 3.408, "vectors_A": [[4.0866, 0.0, 0.0], [0.0, 9.1379, 0.0], [0.0, -3.6552, 1.8276]], "atoms_A": [["Sc", 0.0, 1.363, 4.778], ["Al", 2.044, -0.465, 5.692], ["Al", 2.044, 2.277, 6.606], ["Al", 0.0, 0.449, 7.52]]}, "atoms_between_A": [["Al", 0.0, 7.755, 3.866], ["Al", 2.044, 3.19, 3.881], ["Al", 2.044, 5.922, 4.785], ["Sc", 0.0, 1.356, 4.79], ["Al", 0.0, 4.097, 5.706], ["Al", 2.044, 8.672, 5.686], ["Sc", 0.001, 6.837, 6.595], ["Al", 2.044, 2.289, 6.616], ["Al", 0.0, 0.458, 7.563], ["Al", 2.044, 5.017, 7.545], ["Al", 2.044, 7.835, 8.398], ["Sc", 0.0, 3.193, 8.456], ["Al", 2.044, 1.389, 9.33], ["Al", 0.0, 5.912, 9.336], ["Sc", 0.0, 8.744, 10.4], ["Al", 2.044, 4.045, 10.472], ["Al", 2.044, 6.746, 10.788], ["Al", 0.0, 2.578, 11.578], ["Al", 2.044, 1.014, 11.979], ["Sc", 0.0, 5.392, 12.229], ["Co", 2.044, 3.275, 12.841], ["Al", 2.044, 7.793, 13.105], ["Sc", 0.0, 0.695, 13.935], ["Al", 2.044, 5.221, 14.143], ["Al", 0.0, 6.96, 14.839], ["Al", 2.044, 2.343, 15.0], ["Sc", 0.0, 4.189, 15.761], ["Al", 2.043, 8.798, 15.794], ["Al", 0.0, 1.474, 16.709], ["Al", 2.043, 6.037, 16.74], ["Sc", 0.0, 7.872, 17.627], ["Al", 2.043, 3.298, 17.633], ["Al", 2.043, 0.561, 18.544], ["Al", 0.0, 5.122, 18.535], ["Al", 2.043, 6.959, 19.465], ["Sc", 0.0, 2.384, 19.465], ["Al", 0.0, 8.782, 20.373], ["Al", 2.043, 4.209, 20.384], ["Al", 2.043, 1.467, 21.291], ["Sc", 0.0, 6.035, 21.284], ["Al", 0.0, 3.294, 22.207], ["Al", 2.043, 7.864, 22.198]], "upper_crystal": {"fills_the_heights_above_A": 22.667, "vectors_A": [[-4.0866, 0.0, 0.0], [0.0, -9.1379, 0.0], [0.0, 3.6552, 1.8276]], "atoms_A": [["Sc", 4.087, 7.865, 17.641], ["Al", 2.043, 9.693, 18.555], ["Al", 2.043, 6.951, 19.469], ["Al", 4.087, 8.779, 20.383]]}}, "run_times": ["r²SCAN relaxation between two leads, in our DFT code (74 atoms): 8 s on one H200.", "r²SCAN relaxation of a bicrystal and its third vector, in our DFT code (168 atoms): 98 s on 32 vCPUs (AMD EPYC).", "r²SCAN relaxation of a bicrystal and its third vector, in our DFT code (168 atoms): 8 s on one H200.", "r²SCAN relaxation between two leads, in our DFT code (222 atoms): 21 s on one H100.", "r²SCAN transmission in our DFT code (318 atoms): 420 s on one H100.", "PBEsol transmission in our DFT code, 2 runs (106 to 318 atoms): 49 to 343 s each on one H100.", "LAK transmission in our DFT code (318 atoms): 516 s on one H100.", "r²SCAN transmission in our DFT code, 2 runs (106 atoms): 779 to 2,614 s each on 32 vCPUs (AMD EPYC, Intel Xeon).", "LAK transmission in our DFT code, 2 runs (106 atoms): 768 to 2,240 s each on 32 vCPUs (AMD EPYC, Intel Xeon).", "r²SCAN relaxation of a bicrystal and its third vector, in our DFT code, 2 runs (56 atoms): 27 to 70 s each on 16 vCPUs (AMD EPYC).", "r²SCAN relaxation between two leads, in our DFT code (74 atoms): 54 s on 32 vCPUs (AMD EPYC).", "PBEsol transmission in our DFT code (106 atoms): 711 s on 32 vCPUs (AMD EPYC)."]}